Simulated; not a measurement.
{"formula": "Cs2SiF6", "space_group": "Fm-3m", "property": "electronic permittivity and Born charges", "method": {"name": "HSE06 perturbation theory, with the ions held, on the structure from r²SCAN", "program": "our DFT code", "known_error": "In our tests of HSE06 on 19 crystals without moments, the electronic permittivity was typically 2% from the measured one, and at worst 35% too low."}, "notes": ["The indices and the reflectance, at normal incidence, hold well below the gap and above the vibrations, and the polarisability is by Clausius and Mossotti's relation.", "Tensors have x along a and y in the plane of a and b, and a Born tensor is that of the atom at its site's listed position, with a row for each direction of the field.", "The structure's stability wasn't tested in HSE06.", "The remaining notes are on the crystal's structure and ground state.", "The gap of a halide in r²SCAN is typically 25 to 35% too narrow, by our tests."], "caution": "The crystal's structure or ground state is in some doubt; see the notes after the results.", "structure": {"cell": {"a": 8.885}, "sites": [["Cs", "8c", 0.25, 0.25, 0.25], ["Si", "4a", 0, 0, 0], ["F", "24e", 0.1913, 0, 0]], "relaxed_in": "r²SCAN", "starting_structure": "a measured one from the Crystallography Open Database"}, "values": {"electronic_permittivity": 1.94, "refractive_index": 1.39, "principal_refractive_indices": [1.393, 1.393, 1.393], "birefringence": 0.0, "reflectance_below_the_gap": 0.027, "electronic_polarisability_Å3_per_formula_unit": 9.99, "electronic_permittivity_tensor": [[1.94, 0, 0], [0, 1.94, 0], [0, 0, 1.94]], "born_charges_e": [{"site": "Cs", "mean": 1.31}, {"site": "Si", "mean": 3.24}, {"site": "F", "mean": -0.98, "tensor": [[-1.18, 0, 0], [0, -0.88, 0], [0, 0, -0.88]]}]}, "measured": ["The measured refractive index is about 1.38, the lower end of a range up to 1.39 (quoted by Rusevich et al., Materials, 2025).", "An index that is measured with visible or near-infrared light lies above its long-wavelength limit, and the more so the nearer the light is to the gap.", "Measured: refractive index 1.391 (cubic, at 589 nm).", "Measured: refractive index 1.39 (at 589.3 nm)."], "ground_state": {"method": "r²SCAN", "program": "our DFT code", "energy_above_hull_meV_per_atom": 0, "magnetic_order": "none"}, "notes_on_the_results": {"notes": ["The remaining notes are on the crystal's structure and ground state.", "Only estimates put some other structures of this formula higher, so one may still be lower. They rest partly on a stored DFT result in VASP's r²SCAN, shifted by a fit to the scale of our DFT code's r²SCAN, and partly on a structure that a learned potential relaxed, and DFT didn't."]}, "run_times": {"this_property": ["Our DFT code, HSE06 single point (9 atoms, 16 k-points): 7 s on 16 vCPUs (AMD EPYC).", "Our DFT code, HSE06 DFPT permittivity and Born charges with their ground state (9 atoms, 16 k-points, further k-points of its own for the field's response): 21 s on 16 vCPUs (AMD EPYC).", "Together these used 7.5 vCPU-minutes."]}}